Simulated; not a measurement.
{"formula": "MgRhSn3", "space_group": "C2/m", "property": "relaxed structure and formation energy", "method": {"name": "r²SCAN", "program": "dft", "known_error": "On alloys and other crystals with few anions or none in our tests, it missed measured formation enthalpies by 0.05 eV per atom and volumes by 1.5% on average. Its competing phases and elements may have used any of our builds. Put on one zero, their energies agreed within 0.13 meV per atom in nine of ten, but about one magnetic run in fifty ended in another state."}, "notes": ["A learned potential took the relaxation's first steps, and DFT finished it. No distortion of lower symmetry was looked for, except any that an order of spins or orbitals brings, so the crystal may be unstable against one.", "The values with spin–orbit coupling rest on a further run, with no atom moved. All the others leave it out.", "The hull is built from a list of measured and predicted phases of these elements, in the same method. Most of those were relaxed by a learned potential and then loosely by DFT, which in a few left the potential's cell as it was.", "In our tests the cohesive energies of 22 transition metals missed by 0.4 eV per atom on average, and a compound carries its elements' errors in proportion.", "The states at the Fermi level are averaged over about 0.1 eV.", "A label such as Sn1 counts that element's sites, in the structure's order.", "The formation energy is relative to hcp Mg, fcc Rh and grey Sn.", "Our list of phases has no other structure of this formula, so none was compared.", "r²SCAN puts grey tin, the reference for Sn, about 0.1 eV per atom too far below white tin, the metal (against the real difference in Mehl et al., arXiv:2010.07168). So a metal's formation energy can be about 0.1 eV too high for each Sn atom, as our fit to measured intermetallics also finds, with a wide scatter. That changes its energy above the hull only where elemental Sn is a competing phase."], "values": {"formation_energy_eV_per_atom": -0.236, "energy_above_hull_meV_per_atom": 86, "cohesive_energy_eV_per_atom": 3.62, "band_gap_eV": 0.0, "states_at_fermi_level_per_eV_per_atom": 0.31, "unenhanced_sommerfeld_coefficient_mJ_per_K2_per_mol_of_atoms": 0.72, "density_g_per_cm3": 6.99, "volume_Å3_per_atom": 22.96, "magnetic_order": "none", "formation_energy_with_spin_orbit_eV_per_atom": -0.233, "band_gap_with_spin_orbit_eV": 0.0, "states_at_fermi_level_with_spin_orbit_per_eV_per_atom": 0.31, "dimensions_of_bonding": 3, "is_polar": false, "nearest_neighbours_Å": {"Rh–Sn": 2.64, "Mg–Rh": 2.65}, "neighbours": {"Mg": "2 Rh at 2.65 and 2.68 Å, 1 Mg at 2.87 Å and 5 Sn (1 at 2.90, 2 at 3.07 and 2 at 3.19 Å) [2 more Sn at 3.53 Å]", "Rh": "6 Sn at 2.64 to 2.86 Å and 2 Mg at 2.65 and 2.68 Å", "Sn1": "2 Rh at 2.64 and 2.86 Å, 1 Mg at 2.90 Å and 5 Sn (2 at 3.07, 1 at 3.25 and 2 at 3.34 Å)", "Sn2": "2 Rh at 2.69 and 2.78 Å, 5 Sn at 3.05 to 3.42 Å and 2 Mg at 3.07 and 3.19 Å [1 more Mg at 3.53 Å]"}, "lowest_mixture_of_other_formulas": [{"formula": "RhSn2", "space_group": "Fm-3m", "share_of_atoms": 0.6, "formation_energy_eV_per_atom": -0.407, "structure_is_by_analogy": true}, {"formula": "Mg2Sn", "space_group": "Fm-3m", "share_of_atoms": 0.3, "formation_energy_eV_per_atom": -0.26, "structure_is_from": "the Materials Project"}, {"formula": "Sn", "share_of_atoms": 0.1}], "energy_above_that_mixture_meV_per_atom": 86}, "structure": {"cell": {"a": 9.906, "b": 8.591, "c": 6.643, "beta": 125.7}, "sites": [["Mg", "4i", 0.056, 0, 0.254], ["Rh", "4i", 0.2642, 0, 0.1207], ["Sn", "4i", 0.4101, 0, 0.641], ["Sn", "8j", 0.2004, 0.1993, 0.7453]], "relaxed_in": "r²SCAN", "before_relaxation": {"source": "a calculated one from the Alexandria database", "space_group": "C2/m", "cell": {"a": 10.007, "b": 8.644, "c": 6.677, "beta": 125.66}, "sites": [["Mg", "4i", 0.0571, 0, 0.2547], ["Rh", "4i", 0.2622, 0, 0.117], ["Sn", "4i", 0.4126, 0, 0.6443], ["Sn", "8j", 0.1985, 0.2001, 0.7408]]}}, "notes_on_the_results": {"notes": ["No lower state came from starting with parallel or opposed spins."]}, "run_times": {"relaxation_and_ground_state": ["The learned potential PET-MAD, first guess at the structure, which DFT may not use (10 atoms): 12 s on 4 vCPUs (Intel Xeon).", "r²SCAN single point, 3 runs (10 atoms): from 13 s (144 k-points, light settings) to 18 s (48 k-points, spin-polarised) on 4 vCPUs, summing to 46 s.", "r²SCAN single point, 8 runs: from 7 s (10 atoms, 150 k-points, spin-polarised, light settings) to 16 s (20 atoms, 75 k-points, spin-polarised, light settings) on 16 vCPUs (AMD EPYC), summing to 88 s.", "r²SCAN relaxation, 2 runs (10 atoms): 10 s (180 k-points, 6 steps) and 21 s (392 k-points, 5 steps) on 16 vCPUs (AMD EPYC).", "r²SCAN single point with band energies (10 atoms, 6×6×6 k-mesh, bands at 271 k-points): 18 s on 16 vCPUs (AMD EPYC).", "r²SCAN single point with density of states (10 atoms, 105 k-points, 840-point k-mesh for the density of states): 19 s on 16 vCPUs (AMD EPYC).", "r²SCAN+SOC single point with density of states (10 atoms, 105 k-points, 840-point k-mesh for the density of states): 42 s on 16 vCPUs (AMD EPYC).", "Together these used 57 vCPU-minutes."]}}